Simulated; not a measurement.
{"formula": "Ba2FeScO5", "space_group": "P2_1/m", "property": "band gap and magnetic moments under pressure", "method": {"name": "r²SCAN+U (U = 2.5 eV on Fe), from cells of slightly less and more volume with the shape and atoms relaxed, at 0 K", "program": "dft", "known_error": "In our tests of r²SCAN on nine mostly stiff crystals without moments, the gap's dE/d ln V was on average 1.0 eV from the measured one and its dE/dP 7 meV per GPa, though a soft crystal's error per GPa can be many times that, and those tests say nothing of a magnet's slopes."}, "notes": ["The remaining notes are on the crystal's structure and ground state.", "In our tests on oxides, the gap in r²SCAN with a U missed measured ones by 0.5 eV on average, and was about as often too wide as too narrow.", "r²SCAN+U can choose the wrong magnetic order, or give one to a crystal that really has none."], "caution": "Some of these results are doubtful; see the notes after them.", "structure": {"cell": {"a": 7.171, "b": 5.888, "c": 7.311, "beta": 115.43}, "sites": [["Ba", "2e", 0.1383, 0.25, 0.3659], ["Ba", "2e", 0.6263, 0.25, 0.8837], ["Fe", "2e", 0.6673, 0.25, 0.3403], ["Sc", "2e", 0.1079, 0.25, 0.8786], ["O", "2a", 0, 0, 0], ["O", "2e", 0.384, 0.25, 0.1695], ["O", "2e", 0.791, 0.25, 0.6225], ["O", "4f", 0.2297, 0.004, 0.7445]], "relaxed_in": "r²SCAN+U (U = 2.5 eV on Fe)", "starting_structure": "a guess, made by putting other elements into another crystal's structure, and relaxing or resizing it with learned potentials"}, "values": {"gap_slope_with_pressure_meV_per_GPa": null, "gap_slope_with_log_volume_eV": null, "least_direct_gap_slope_with_log_volume_eV": null, "log_moment_slope_with_log_volume": null, "hydrostatic_bulk_modulus_GPa": null}, "ground_state": {"method": "r²SCAN+U", "program": "dft", "energy_above_hull_meV_per_atom": 0, "band_gap_eV": 2.93, "magnetic_order": "antiferromagnetic"}, "notes_on_the_results": {"notes": ["Under pressure the cell's shape doesn't follow smoothly, so the numbers that follow may be far off, and don't count as results. With 2% less and more volume (steps of 0.02 in ln V), and the shape and atoms relaxed, in the same magnetic order, the pressure changes by +1.89 and −1.88 GPa, which is a bulk modulus of 94.2 GPa. Each 1% of volume changes a by 0.63%, b by 0.27% and c by 0.00%, and the angles too. The r²SCAN+U gap changes by −19 meV when squeezed and by +23 meV when stretched, so dE/d ln V is 1.05 eV and dE/dP is −11.1 meV per GPa. The least direct gap changes by +3 meV when squeezed and by +3 meV when stretched, so its dE/d ln V is −0.01 eV and its dE/dP is 0.1 meV per GPa. The integral of the spin density's size, which is 0.56 μB per atom, changes by −0.09% when squeezed and by +0.10% when stretched, so d ln m/d ln V is 0.05."]}, "run_times": {"this_property": ["r²SCAN+U relaxation in a fixed cell, 11 runs (36 atoms, 75 k-points, spin-polarised): from 83 s (4 steps) to 2.4 min (6 steps) on 16 vCPUs (AMD EPYC), summing to 21 min.", "r²SCAN+U single point with band energies, 3 runs (36 atoms, 75 k-points, bands at 65 k-points, spin-polarised): 96 s to 1.7 min each on 16 vCPUs (AMD EPYC), summing to 4.9 min.", "Together these used 6.8 vCPU-hours."]}}